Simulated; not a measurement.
{"material": "amorphous La₀.₆Hf₀.₄O₁.₇ on 4H-SiC", "family": "amorphous insulators on GaN and silicon carbide", "design": {"channel": "4H-SiC", "host": "La", "guest": "Hf", "share": 0.4, "nitrogen": 0}, "what": "one periodic stack of amorphous La₀.₆Hf₀.₄O₁.₇ and 4H-SiC(0001), with two interfaces", "formula": "Hf13La20C120H24O68Si120", "method": "Quenched from the melt with the learned potential PET-MAD, and partly relaxed in r²SCAN with the channel's inner planes held. The barriers use this stack's line-up, HSE06 edges for the channel, and dielectric-dependent PBE0 edges for the vibrating glass. The channel is two mirrored halves, whose backs are capped with hydrogen and face each other across a gap.", "check_against_measurements": {"summary": "Barriers for holes were compared with 18 photoemission values from three groups, mostly of simple oxides on GaN. A change of insulator within one group's values was 0.63 eV off, against 1.03 eV for predicting no change, but among the metal oxides alone it was hardly better than predicting no change. Barriers for electrons failed the same check (1.6 eV off, no better than no change), and oxynitrides, the interface's own dipole and the other properties are unchecked.", "properties": {"barrier for holes": {"bar": "missed, with an error in a change of 0.63 eV, where 0.5 was allowed and predicting no change gives 1.03", "least_change_taken_as_resolved": "0.65 eV"}}, "failed": {"barrier for electrons": "an error in a change of 1.63 eV, against a bar of 0.50 and 1.60 for predicting no change"}}, "known_limit": "Against 12 measured cases on GaN and SiC, ten of this method's conduction edges were within about 0.8 eV, as often high as low. MgO's was about 3 eV too low, and that of an oxide of Al and Ti 1.5 eV too high. So a change in the barrier for electrons between insulators was no better than predicting none.", "caveats": ["By our own rule, a cell is partly crystallised if its cations' strongest Bragg peak is over half a perfect crystal's. Glassy ones have 0.15 to 0.4 of it, and some lie between.", "The hybrid's gaps of these glasses can miss those of real films by about 2 eV either way. Silica's is 9.9 eV against a measured 8.9 (Afanas'ev and Stesmans, 2000), and MgO's barriers on GaN are 2.3 eV for holes and 0.1 for electrons, against a measured 1.2 and 2.8 (Supardan and colleagues, 2019)."], "quench_ps": 13.8, "partly_crystallised": false, "strongest_bragg_peak_of_the_cations": 0.252, "barriers_ev": {"electrons": 0.773, "holes": 1.758}, "r2scan_gap_at_one_k_point_ev": 1.657, "largest_force_left_ev_angstrom": 0.062, "structure_from_learned_potential": {"lattice_angstrom": [[9.228, 5.328, 0.0], [-9.228, 5.328, 0.0], [0.0, 0.0, 45.102]], "sites_fractional": [["Si", 0.9974, 0.5, 0.6081], ["Si", 0.1624, 0.8358, 0.6069], ["Si", 0.9995, 0.0057, 0.6066], ["Si", 0.1604, 0.3343, 0.6076], ["Si", 0.3328, 0.6706, 0.6086], ["Si", 0.3346, 0.1721, 0.6065], ["Si", 0.494, 0.5012, 0.6074], ["Si", 0.667, 0.8373, 0.61], ["Si", 0.4948, 0.0013, 0.6085], ["Si", 0.6686, 0.341, 0.6074], ["Si", 0.8351, 0.672, 0.6069], ["Si", 0.8274, 0.1655, 0.6071], ["C", 0.1648, 0.6678, 0.5947], ["C", 0.331, 0.0027, 0.5935], ["C", 0.1682, 0.1725, 0.5936], ["C", 0.3287, 0.5019, 0.594], ["C", 0.4997, 0.8363, 0.5949], ["C", 0.5009, 0.3382, 0.5935], ["C", 0.664, 0.6685, 0.5951], ["C", 0.8298, 0.0009, 0.5935], ["C", 0.6619, 0.1692, 0.5945], ["C", 0.8345, 0.5041, 0.5934], ["C", 0.9987, 0.8375, 0.5927], ["C", 0.9955, 0.3335, 0.5936], ["Si", 0.1663, 0.6665, 0.5522], ["Si", 0.333, 0.0004, 0.5517], ["Si", 0.167, 0.1679, 0.5517], ["Si", 0.3324, 0.5004, 0.5519], ["Si", 0.5003, 0.8339, 0.5525], ["Si", 0.5003, 0.3342, 0.5516], ["Si", 0.6661, 0.6673, 0.5523], ["Si", 0.8321, 0.9996, 0.5519], ["Si", 0.6655, 0.1669, 0.5521], ["Si", 0.8337, 0.5006, 0.5516], ["Si", 0.9997, 0.8339, 0.5514], ["Si", 0.9993, 0.3333, 0.5518], ["C", 0.1667, 0.5, 0.5379], ["C", 0.3333, 0.8333, 0.5379], ["C", 0.1667, 1.0, 0.5379], ["C", 0.3333, 0.3333, 0.5379], ["C", 0.5, 0.6667, 0.5379], ["C", 0.5, 0.1667, 0.5379], ["C", 0.6667, 0.5, 0.5379], ["C", 0.8333, 0.8333, 0.5379], ["C", 0.6667, 1.0, 0.5379], ["C", 0.8333, 0.3333, 0.5379], ["C", 0.0, 0.6667, 0.5379], ["C", 0.0, 0.1667, 0.5379], ["Si", 0.1667, 0.5, 0.4959], ["Si", 0.3333, 0.8333, 0.4959], ["Si", 0.1667, 1.0, 0.4959], ["Si", 0.3333, 0.3333, 0.4959], ["Si", 0.5, 0.6667, 0.4959], ["Si", 0.5, 0.1667, 0.4959], ["Si", 0.6667, 0.5, 0.4959], ["Si", 0.8333, 0.8333, 0.4959], ["Si", 0.6667, 1.0, 0.4959], ["Si", 0.8333, 0.3333, 0.4959], ["Si", 0.0, 0.6667, 0.4959], ["Si", 0.0, 0.1667, 0.4959], ["C", 0.1667, 0.6667, 0.482], ["C", 0.3333, 0.0, 0.482], ["C", 0.1667, 0.1667, 0.482], ["C", 0.3333, 0.5, 0.482], ["C", 0.5, 0.8333, 0.482], ["C", 0.5, 0.3333, 0.482], ["C", 0.6667, 0.6667, 0.482], ["C", 0.8333, 0.0, 0.482], ["C", 0.6667, 0.1667, 0.482], ["C", 0.8333, 0.5, 0.482], ["C", 0.0, 0.8333, 0.482], ["C", 0.0, 0.3333, 0.482], ["Si", 0.1667, 0.6667, 0.4401], ["Si", 0.3333, 0.0, 0.4401], ["Si", 0.1667, 0.1667, 0.4401], ["Si", 0.3333, 0.5, 0.4401], ["Si", 0.5, 0.8333, 0.4401], ["Si", 0.5, 0.3333, 0.4401], ["Si", 0.6667, 0.6667, 0.4401], ["Si", 0.8333, 0.0, 0.4401], ["Si", 0.6667, 0.1667, 0.4401], ["Si", 0.8333, 0.5, 0.4401], ["Si", 0.0, 0.8333, 0.4401], ["Si", 0.0, 0.3333, 0.4401], ["C", 1.0, 0.5, 0.4263], ["C", 0.1667, 0.8333, 0.4263], ["C", 0.0, 0.0, 0.4263], ["C", 0.1667, 0.3333, 0.4263], ["C", 0.3333, 0.6667, 0.4263], ["C", 0.3333, 0.1667, 0.4263], ["C", 0.5, 0.5, 0.4263], ["C", 0.6667, 0.8333, 0.4263], ["C", 0.5, 1.0, 0.4263], ["C", 0.6667, 0.3333, 0.4263], ["C", 0.8333, 0.6667, 0.4263], ["C", 0.8333, 0.1667, 0.4263], ["Si", 1.0, 0.5, 0.3843], ["Si", 0.1667, 0.8333, 0.3843], ["Si", 0.0, 0.0, 0.3843], ["Si", 0.1667, 0.3333, 0.3843], ["Si", 0.3333, 0.6667, 0.3843], ["Si", 0.3333, 0.1667, 0.3843], ["Si", 0.5, 0.5, 0.3843], ["Si", 0.6667, 0.8333, 0.3843], ["Si", 0.5, 1.0, 0.3843], ["Si", 0.6667, 0.3333, 0.3843], ["Si", 0.8333, 0.6667, 0.3843], ["Si", 0.8333, 0.1667, 0.3843], ["C", 0.1667, 0.6667, 0.3703], ["C", 0.3333, 0.0, 0.3703], ["C", 0.1667, 0.1667, 0.3703], ["C", 0.3333, 0.5, 0.3703], ["C", 0.5, 0.8333, 0.3703], ["C", 0.5, 0.3333, 0.3703], ["C", 0.6667, 0.6667, 0.3703], ["C", 0.8333, 0.0, 0.3703], ["C", 0.6667, 0.1667, 0.3703], ["C", 0.8333, 0.5, 0.3703], ["C", 0.0, 0.8333, 0.3703], ["C", 0.0, 0.3333, 0.3703], ["H", 0.1667, 0.6667, 0.3466], ["H", 0.3333, 0.0, 0.3466], ["H", 0.1667, 0.1667, 0.3466], ["H", 0.3333, 0.5, 0.3466], ["H", 0.5, 0.8333, 0.3466], ["H", 0.5, 0.3333, 0.3466], ["H", 0.6667, 0.6667, 0.3466], ["H", 0.8333, 0.0, 0.3466], ["H", 0.6667, 0.1667, 0.3466], ["H", 0.8333, 0.5, 0.3466], ["H", 0.0, 0.8333, 0.3466], ["H", 0.0, 0.3333, 0.3466], ["Si", 0.0003, 0.4976, 0.9986], ["Si", 0.1725, 0.8358, 0.9993], ["Si", 0.0064, 0.0057, 0.9998], ["Si", 0.1683, 0.3332, 0.0045], ["Si", 0.3309, 0.6625, 0.9988], ["Si", 0.3363, 0.167, 0.0006], ["Si", 0.5032, 0.5007, 0.0001], ["Si", 0.6687, 0.8329, 0.9988], ["Si", 0.503, 0.9989, 0.9978], ["Si", 0.6693, 0.3331, 0.9989], ["Si", 0.8359, 0.6667, 0.9984], ["Si", 0.8366, 0.1619, 0.9997], ["C", 0.1664, 0.6648, 0.0132], ["C", 0.338, 0.0011, 0.0138], ["C", 0.1711, 0.1675, 0.0154], ["C", 0.3375, 0.5015, 0.0145], ["C", 0.4999, 0.8311, 0.0126], ["C", 0.5034, 0.3342, 0.0138], ["C", 0.6696, 0.6668, 0.0134], ["C", 0.8352, 0.9973, 0.0141], ["C", 0.6692, 0.1659, 0.0128], ["C", 0.8351, 0.5001, 0.0131], ["C", 0.0026, 0.8342, 0.0126], ["C", 0.9999, 0.3325, 0.0142], ["Si", 0.1664, 0.6664, 0.0553], ["Si", 0.3344, 0.0, 0.0555], ["Si", 0.1672, 0.1667, 0.0567], ["Si", 0.3341, 0.5004, 0.0562], ["Si", 0.4998, 0.8331, 0.055], ["Si", 0.5009, 0.3335, 0.0557], ["Si", 0.6675, 0.6669, 0.0554], ["Si", 0.8332, 0.999, 0.0557], ["Si", 0.6667, 0.1664, 0.0551], ["Si", 0.8337, 0.5002, 0.0553], ["Si", 0.0001, 0.8332, 0.0551], ["Si", 0.9998, 0.3333, 0.0561], ["C", 0.1667, 0.5, 0.0697], ["C", 0.3333, 0.8333, 0.0697], ["C", 0.1667, 1.0, 0.0697], ["C", 0.3333, 0.3333, 0.0697], ["C", 0.5, 0.6667, 0.0697], ["C", 0.5, 0.1667, 0.0697], ["C", 0.6667, 0.5, 0.0697], ["C", 0.8333, 0.8333, 0.0697], ["C", 0.6667, 1.0, 0.0697], ["C", 0.8333, 0.3333, 0.0697], ["C", 0.0, 0.6667, 0.0697], ["C", 0.0, 0.1667, 0.0697], ["Si", 0.1667, 0.5, 0.1117], ["Si", 0.3333, 0.8333, 0.1117], ["Si", 0.1667, 1.0, 0.1117], ["Si", 0.3333, 0.3333, 0.1117], ["Si", 0.5, 0.6667, 0.1117], ["Si", 0.5, 0.1667, 0.1117], ["Si", 0.6667, 0.5, 0.1117], ["Si", 0.8333, 0.8333, 0.1117], ["Si", 0.6667, 1.0, 0.1117], ["Si", 0.8333, 0.3333, 0.1117], ["Si", 0.0, 0.6667, 0.1117], ["Si", 0.0, 0.1667, 0.1117], ["C", 0.1667, 0.6667, 0.1256], ["C", 0.3333, 0.0, 0.1256], ["C", 0.1667, 0.1667, 0.1256], ["C", 0.3333, 0.5, 0.1256], ["C", 0.5, 0.8333, 0.1256], ["C", 0.5, 0.3333, 0.1256], ["C", 0.6667, 0.6667, 0.1256], ["C", 0.8333, 0.0, 0.1256], ["C", 0.6667, 0.1667, 0.1256], ["C", 0.8333, 0.5, 0.1256], ["C", 0.0, 0.8333, 0.1256], ["C", 0.0, 0.3333, 0.1256], ["Si", 0.1667, 0.6667, 0.1675], ["Si", 0.3333, 0.0, 0.1675], ["Si", 0.1667, 0.1667, 0.1675], ["Si", 0.3333, 0.5, 0.1675], ["Si", 0.5, 0.8333, 0.1675], ["Si", 0.5, 0.3333, 0.1675], ["Si", 0.6667, 0.6667, 0.1675], ["Si", 0.8333, 0.0, 0.1675], ["Si", 0.6667, 0.1667, 0.1675], ["Si", 0.8333, 0.5, 0.1675], ["Si", 0.0, 0.8333, 0.1675], ["Si", 0.0, 0.3333, 0.1675], ["C", 1.0, 0.5, 0.1813], ["C", 0.1667, 0.8333, 0.1813], ["C", 0.0, 0.0, 0.1813], ["C", 0.1667, 0.3333, 0.1813], ["C", 0.3333, 0.6667, 0.1813], ["C", 0.3333, 0.1667, 0.1813], ["C", 0.5, 0.5, 0.1813], ["C", 0.6667, 0.8333, 0.1813], ["C", 0.5, 1.0, 0.1813], ["C", 0.6667, 0.3333, 0.1813], ["C", 0.8333, 0.6667, 0.1813], ["C", 0.8333, 0.1667, 0.1813], ["Si", 1.0, 0.5, 0.2233], ["Si", 0.1667, 0.8333, 0.2233], ["Si", 0.0, 0.0, 0.2233], ["Si", 0.1667, 0.3333, 0.2233], ["Si", 0.3333, 0.6667, 0.2233], ["Si", 0.3333, 0.1667, 0.2233], ["Si", 0.5, 0.5, 0.2233], ["Si", 0.6667, 0.8333, 0.2233], ["Si", 0.5, 1.0, 0.2233], ["Si", 0.6667, 0.3333, 0.2233], ["Si", 0.8333, 0.6667, 0.2233], ["Si", 0.8333, 0.1667, 0.2233], ["C", 0.1667, 0.6667, 0.2373], ["C", 0.3333, 0.0, 0.2373], ["C", 0.1667, 0.1667, 0.2373], ["C", 0.3333, 0.5, 0.2373], ["C", 0.5, 0.8333, 0.2373], ["C", 0.5, 0.3333, 0.2373], ["C", 0.6667, 0.6667, 0.2373], ["C", 0.8333, 0.0, 0.2373], ["C", 0.6667, 0.1667, 0.2373], ["C", 0.8333, 0.5, 0.2373], ["C", 0.0, 0.8333, 0.2373], ["C", 0.0, 0.3333, 0.2373], ["H", 0.1667, 0.6667, 0.261], ["H", 0.3333, 0.0, 0.261], ["H", 0.1667, 0.1667, 0.261], ["H", 0.3333, 0.5, 0.261], ["H", 0.5, 0.8333, 0.261], ["H", 0.5, 0.3333, 0.261], ["H", 0.6667, 0.6667, 0.261], ["H", 0.8333, 0.0, 0.261], ["H", 0.6667, 0.1667, 0.261], ["H", 0.8333, 0.5, 0.261], ["H", 0.0, 0.8333, 0.261], ["H", 0.0, 0.3333, 0.261], ["O", 0.0008, 0.3916, 0.8364], ["O", 0.1378, 0.4123, 0.7002], ["La", 0.2812, 0.1328, 0.8043], ["O", 0.6256, 0.6366, 0.8276], ["La", 0.3621, 0.0339, 0.9281], ["O", 0.5561, 0.9282, 0.8612], ["O", 0.8295, 0.661, 0.9615], ["O", 0.7087, 0.4168, 0.841], ["O", 0.1619, 0.2281, 0.7788], ["O", 0.3851, 0.3917, 0.699], ["O", 0.3184, 0.8032, 0.9055], ["O", 0.9146, 0.1186, 0.7012], ["O", 0.5414, 0.1941, 0.7864], ["O", 0.5867, 0.0268, 0.7374], ["La", 0.1579, 0.2166, 0.7289], ["O", 0.9811, 0.7024, 0.7026], ["O", 0.3387, 0.6669, 0.6453], ["O", 0.1089, 0.22, 0.8991], ["Hf", 0.8647, 0.545, 0.6737], ["O", 0.8508, 0.6795, 0.643], ["Hf", 0.3082, 0.5012, 0.6721], ["O", 0.3539, 0.1832, 0.6434], ["O", 0.0169, 0.9327, 0.8213], ["La", 0.5413, 0.8845, 0.6853], ["O", 0.0039, 0.0189, 0.6418], ["O", 0.504, 0.9981, 0.9615], ["Hf", 0.9532, 0.2854, 0.6749], ["O", 0.8878, 0.5216, 0.7792], ["O", 0.4982, 0.7903, 0.8059], ["O", 0.694, 0.8035, 0.7155], ["La", 0.4802, 0.73, 0.9259], ["Hf", 0.5134, 0.1754, 0.741], ["O", 0.4218, 0.3826, 0.8119], ["O", 0.6442, 0.6435, 0.9084], ["La", 0.0257, 0.7367, 0.8078], ["O", 0.3017, 0.068, 0.7493], ["Hf", 0.6527, 0.4927, 0.9335], ["O", 0.9853, 0.4891, 0.645], ["O", 0.0258, 0.0329, 0.9645], ["O", 0.4819, 0.1718, 0.6942], ["Hf", 0.1525, 0.3868, 0.8711], ["La", 0.3194, 0.7664, 0.8532], ["O", 0.4669, 0.4828, 0.6441], ["La", 0.023, 0.5011, 0.7436], ["La", 0.7998, 0.0158, 0.7515], ["O", 0.8171, 0.5032, 0.9065], ["Hf", 0.1267, 0.8817, 0.728], ["O", 0.2839, 0.8864, 0.8119], ["O", 0.7589, 0.2436, 0.8784], ["O", 0.2501, 0.5637, 0.7782], ["O", 0.0386, 0.4544, 0.8959], ["La", 0.6548, 0.4619, 0.7901], ["O", 0.8194, 0.1652, 0.6432], ["Hf", 0.887, 0.4585, 0.8648], ["O", 0.4817, 0.3282, 0.913], ["O", 0.3297, 0.4932, 0.8998], ["O", 0.6718, 0.8413, 0.6465], ["La", 0.8894, 0.8809, 0.6794], ["O", 0.8645, 0.9359, 0.8812], ["O", 0.1866, 0.8428, 0.9636], ["O", 0.1325, 0.2372, 0.8387], ["O", 0.8343, 0.0836, 0.8048], ["O", 0.1367, 0.7543, 0.759], ["O", 0.6714, 0.3407, 0.9623], ["O", 0.1625, 0.843, 0.6429], ["O", 0.548, 0.6045, 0.765], ["Hf", 0.0219, 0.2643, 0.8037], ["O", 0.4766, 0.9936, 0.6451], ["O", 0.8471, 0.1564, 0.9641], ["O", 0.1464, 0.3407, 0.6447], ["O", 0.0431, 0.6701, 0.8563], ["O", 0.8615, 0.3808, 0.6979], ["La", 0.7312, 0.8785, 0.839], ["O", 0.3185, 0.5435, 0.8437], ["La", 0.0794, 0.6745, 0.9254], ["La", 0.1038, 0.0312, 0.8687], ["O", 0.1103, 0.9112, 0.911], ["O", 0.4229, 0.648, 0.7041], ["O", 0.9605, 0.2699, 0.759], ["O", 0.3887, 0.1582, 0.8544], ["O", 0.9917, 0.9509, 0.7411], ["La", 0.8254, 0.2834, 0.9284], ["O", 0.5006, 0.4992, 0.9635], ["O", 0.3182, 0.6378, 0.963], ["O", 0.9936, 0.4855, 0.9625], ["O", 0.3323, 0.1716, 0.9646], ["La", 0.5056, 0.4441, 0.8644], ["O", 0.1599, 0.0266, 0.6934], ["O", 0.6702, 0.8305, 0.9626], ["O", 0.305, 0.8757, 0.7038], ["Hf", 0.3023, 0.995, 0.6699], ["La", 0.3774, 0.8303, 0.7698], ["La", 0.5932, 0.145, 0.8411], ["O", 0.5731, 0.3855, 0.74], ["Hf", 0.4163, 0.5715, 0.8026], ["O", 0.6778, 0.5344, 0.6901], ["La", 0.8735, 0.8804, 0.9297], ["Hf", 0.5627, 0.5855, 0.7222], ["O", 0.6768, 0.367, 0.6442], ["La", 0.2579, 0.3214, 0.9392], ["Hf", 0.5131, 0.3454, 0.6718]]}, "structure_after_r2scan": {"lattice_angstrom": [[9.228, 5.328, 0.0], [-9.228, 5.328, 0.0], [0.0, 0.0, 45.102]], "sites_fractional": [["Si", 0.9981, 0.4973, 0.6079], ["Si", 0.162, 0.8326, 0.6068], ["Si", 0.9996, 0.0033, 0.6069], ["Si", 0.1606, 0.3315, 0.6074], ["Si", 0.3335, 0.6677, 0.6088], ["Si", 0.3343, 0.1686, 0.6065], ["Si", 0.4946, 0.498, 0.6075], ["Si", 0.6679, 0.8347, 0.6098], ["Si", 0.4953, 0.9979, 0.6083], ["Si", 0.6691, 0.3377, 0.6072], ["Si", 0.8352, 0.6684, 0.6071], ["Si", 0.8279, 0.1631, 0.6072], ["C", 0.1657, 0.6656, 0.5947], ["C", 0.3311, 0.9998, 0.5935], ["C", 0.1682, 0.1697, 0.5936], ["C", 0.3295, 0.4996, 0.5941], ["C", 0.5001, 0.8335, 0.5949], ["C", 0.501, 0.3353, 0.5935], ["C", 0.6644, 0.6657, 0.5952], ["C", 0.8306, 0.999, 0.5934], ["C", 0.6623, 0.1665, 0.5945], ["C", 0.8348, 0.5015, 0.5933], ["C", 0.9982, 0.8349, 0.5929], ["C", 0.9959, 0.3311, 0.5935], ["Si", 0.1665, 0.6661, 0.5523], ["Si", 0.333, 0.9999, 0.5517], ["Si", 0.167, 0.1674, 0.5517], ["Si", 0.3325, 0.4999, 0.552], ["Si", 0.5003, 0.8334, 0.5525], ["Si", 0.5004, 0.3338, 0.5517], ["Si", 0.6662, 0.6667, 0.5524], ["Si", 0.8323, 0.9993, 0.552], ["Si", 0.6655, 0.1663, 0.5521], ["Si", 0.8338, 0.5002, 0.5517], ["Si", 0.9995, 0.8336, 0.5516], ["Si", 0.9993, 0.3328, 0.5518], ["C", 0.1667, 0.5, 0.5379], ["C", 0.3333, 0.8333, 0.5379], ["C", 0.1667, 1.0, 0.5379], ["C", 0.3333, 0.3333, 0.5379], ["C", 0.5, 0.6667, 0.5379], ["C", 0.5, 0.1667, 0.5379], ["C", 0.6667, 0.5, 0.5379], ["C", 0.8333, 0.8333, 0.5379], ["C", 0.6667, 1.0, 0.5379], ["C", 0.8333, 0.3333, 0.5379], ["C", 0.0, 0.6667, 0.5379], ["C", 0.0, 0.1667, 0.5379], ["Si", 0.1667, 0.5, 0.4959], ["Si", 0.3333, 0.8333, 0.4959], ["Si", 0.1667, 1.0, 0.4959], ["Si", 0.3333, 0.3333, 0.4959], ["Si", 0.5, 0.6667, 0.4959], ["Si", 0.5, 0.1667, 0.4959], ["Si", 0.6667, 0.5, 0.4959], ["Si", 0.8333, 0.8333, 0.4959], ["Si", 0.6667, 1.0, 0.4959], ["Si", 0.8333, 0.3333, 0.4959], ["Si", 0.0, 0.6667, 0.4959], ["Si", 0.0, 0.1667, 0.4959], ["C", 0.1667, 0.6667, 0.482], ["C", 0.3333, 0.0, 0.482], ["C", 0.1667, 0.1667, 0.482], ["C", 0.3333, 0.5, 0.482], ["C", 0.5, 0.8333, 0.482], ["C", 0.5, 0.3333, 0.482], ["C", 0.6667, 0.6667, 0.482], ["C", 0.8333, 0.0, 0.482], ["C", 0.6667, 0.1667, 0.482], ["C", 0.8333, 0.5, 0.482], ["C", 0.0, 0.8333, 0.482], ["C", 0.0, 0.3333, 0.482], ["Si", 0.1667, 0.6667, 0.4401], ["Si", 0.3333, 0.0, 0.4401], ["Si", 0.1667, 0.1667, 0.4401], ["Si", 0.3333, 0.5, 0.4401], ["Si", 0.5, 0.8333, 0.4401], ["Si", 0.5, 0.3333, 0.4401], ["Si", 0.6667, 0.6667, 0.4401], ["Si", 0.8333, 0.0, 0.4401], ["Si", 0.6667, 0.1667, 0.4401], ["Si", 0.8333, 0.5, 0.4401], ["Si", 0.0, 0.8333, 0.4401], ["Si", 0.0, 0.3333, 0.4401], ["C", 1.0, 0.5, 0.4263], ["C", 0.1667, 0.8333, 0.4263], ["C", 0.0, 0.0, 0.4263], ["C", 0.1667, 0.3333, 0.4263], ["C", 0.3333, 0.6667, 0.4263], ["C", 0.3333, 0.1667, 0.4263], ["C", 0.5, 0.5, 0.4263], ["C", 0.6667, 0.8333, 0.4263], ["C", 0.5, 1.0, 0.4263], ["C", 0.6667, 0.3333, 0.4263], ["C", 0.8333, 0.6667, 0.4263], ["C", 0.8333, 0.1667, 0.4263], ["Si", 1.0, 0.5, 0.3843], ["Si", 0.1667, 0.8333, 0.3843], ["Si", 0.0, 0.0, 0.3843], ["Si", 0.1667, 0.3333, 0.3843], ["Si", 0.3333, 0.6667, 0.3843], ["Si", 0.3333, 0.1667, 0.3843], ["Si", 0.5, 0.5, 0.3843], ["Si", 0.6667, 0.8333, 0.3843], ["Si", 0.5, 1.0, 0.3843], ["Si", 0.6667, 0.3333, 0.3843], ["Si", 0.8333, 0.6667, 0.3843], ["Si", 0.8333, 0.1667, 0.3843], ["C", 0.1667, 0.6667, 0.3703], ["C", 0.3333, 0.0, 0.3703], ["C", 0.1667, 0.1667, 0.3703], ["C", 0.3333, 0.5, 0.3703], ["C", 0.5, 0.8333, 0.3703], ["C", 0.5, 0.3333, 0.3703], ["C", 0.6667, 0.6667, 0.3703], ["C", 0.8333, 0.0, 0.3703], ["C", 0.6667, 0.1667, 0.3703], ["C", 0.8333, 0.5, 0.3703], ["C", 0.0, 0.8333, 0.3703], ["C", 0.0, 0.3333, 0.3703], ["H", 0.1667, 0.6667, 0.3466], ["H", 0.3333, 0.0, 0.3466], ["H", 0.1667, 0.1667, 0.3466], ["H", 0.3333, 0.5, 0.3466], ["H", 0.5, 0.8333, 0.3466], ["H", 0.5, 0.3333, 0.3466], ["H", 0.6667, 0.6667, 0.3466], ["H", 0.8333, 0.0, 0.3466], ["H", 0.6667, 0.1667, 0.3466], ["H", 0.8333, 0.5, 0.3466], ["H", 0.0, 0.8333, 0.3466], ["H", 0.0, 0.3333, 0.3466], ["Si", 0.9983, 0.4978, 0.9988], ["Si", 0.1696, 0.8332, 0.9991], ["Si", 0.0037, 0.0023, 1.0], ["Si", 0.166, 0.3321, 0.0101], ["Si", 0.3294, 0.6625, 0.9981], ["Si", 0.336, 0.1695, 0.0005], ["Si", 0.5048, 0.5006, 0.0003], ["Si", 0.6674, 0.8332, 0.9987], ["Si", 0.5026, 0.0005, 0.9971], ["Si", 0.6677, 0.3347, 0.9994], ["Si", 0.8349, 0.6665, 0.9986], ["Si", 0.8374, 0.1605, 0.9998], ["C", 0.1658, 0.664, 0.0131], ["C", 0.3363, 0.0014, 0.013], ["C", 0.1688, 0.1668, 0.0155], ["C", 0.3357, 0.4998, 0.0138], ["C", 0.4982, 0.8313, 0.0121], ["C", 0.5023, 0.3341, 0.0143], ["C", 0.6688, 0.6674, 0.0135], ["C", 0.8342, 0.9963, 0.0144], ["C", 0.6698, 0.1666, 0.0123], ["C", 0.8343, 0.5003, 0.0135], ["C", 0.0019, 0.8331, 0.013], ["C", 0.999, 0.3325, 0.0145], ["Si", 0.1664, 0.6667, 0.0551], ["Si", 0.3346, 0.0002, 0.0551], ["Si", 0.1668, 0.1657, 0.0573], ["Si", 0.3346, 0.5008, 0.0567], ["Si", 0.4992, 0.8335, 0.0546], ["Si", 0.5012, 0.3335, 0.0558], ["Si", 0.6678, 0.667, 0.0553], ["Si", 0.8325, 0.9983, 0.0556], ["Si", 0.6665, 0.1659, 0.0548], ["Si", 0.8337, 0.5007, 0.0553], ["Si", 0.9995, 0.8325, 0.0551], ["Si", 0.9987, 0.3332, 0.0568], ["C", 0.1667, 0.5, 0.0697], ["C", 0.3333, 0.8333, 0.0697], ["C", 0.1667, 1.0, 0.0697], ["C", 0.3333, 0.3333, 0.0697], ["C", 0.5, 0.6667, 0.0697], ["C", 0.5, 0.1667, 0.0697], ["C", 0.6667, 0.5, 0.0697], ["C", 0.8333, 0.8333, 0.0697], ["C", 0.6667, 1.0, 0.0697], ["C", 0.8333, 0.3333, 0.0697], ["C", 0.0, 0.6667, 0.0697], ["C", 0.0, 0.1667, 0.0697], ["Si", 0.1667, 0.5, 0.1117], ["Si", 0.3333, 0.8333, 0.1117], ["Si", 0.1667, 1.0, 0.1117], ["Si", 0.3333, 0.3333, 0.1117], ["Si", 0.5, 0.6667, 0.1117], ["Si", 0.5, 0.1667, 0.1117], ["Si", 0.6667, 0.5, 0.1117], ["Si", 0.8333, 0.8333, 0.1117], ["Si", 0.6667, 1.0, 0.1117], ["Si", 0.8333, 0.3333, 0.1117], ["Si", 0.0, 0.6667, 0.1117], ["Si", 0.0, 0.1667, 0.1117], ["C", 0.1667, 0.6667, 0.1256], ["C", 0.3333, 0.0, 0.1256], ["C", 0.1667, 0.1667, 0.1256], ["C", 0.3333, 0.5, 0.1256], ["C", 0.5, 0.8333, 0.1256], ["C", 0.5, 0.3333, 0.1256], ["C", 0.6667, 0.6667, 0.1256], ["C", 0.8333, 0.0, 0.1256], ["C", 0.6667, 0.1667, 0.1256], ["C", 0.8333, 0.5, 0.1256], ["C", 0.0, 0.8333, 0.1256], ["C", 0.0, 0.3333, 0.1256], ["Si", 0.1667, 0.6667, 0.1675], ["Si", 0.3333, 0.0, 0.1675], ["Si", 0.1667, 0.1667, 0.1675], ["Si", 0.3333, 0.5, 0.1675], ["Si", 0.5, 0.8333, 0.1675], ["Si", 0.5, 0.3333, 0.1675], ["Si", 0.6667, 0.6667, 0.1675], ["Si", 0.8333, 0.0, 0.1675], ["Si", 0.6667, 0.1667, 0.1675], ["Si", 0.8333, 0.5, 0.1675], ["Si", 0.0, 0.8333, 0.1675], ["Si", 0.0, 0.3333, 0.1675], ["C", 1.0, 0.5, 0.1813], ["C", 0.1667, 0.8333, 0.1813], ["C", 0.0, 0.0, 0.1813], ["C", 0.1667, 0.3333, 0.1813], ["C", 0.3333, 0.6667, 0.1813], ["C", 0.3333, 0.1667, 0.1813], ["C", 0.5, 0.5, 0.1813], ["C", 0.6667, 0.8333, 0.1813], ["C", 0.5, 1.0, 0.1813], ["C", 0.6667, 0.3333, 0.1813], ["C", 0.8333, 0.6667, 0.1813], ["C", 0.8333, 0.1667, 0.1813], ["Si", 1.0, 0.5, 0.2233], ["Si", 0.1667, 0.8333, 0.2233], ["Si", 0.0, 0.0, 0.2233], ["Si", 0.1667, 0.3333, 0.2233], ["Si", 0.3333, 0.6667, 0.2233], ["Si", 0.3333, 0.1667, 0.2233], ["Si", 0.5, 0.5, 0.2233], ["Si", 0.6667, 0.8333, 0.2233], ["Si", 0.5, 1.0, 0.2233], ["Si", 0.6667, 0.3333, 0.2233], ["Si", 0.8333, 0.6667, 0.2233], ["Si", 0.8333, 0.1667, 0.2233], ["C", 0.1667, 0.6667, 0.2373], ["C", 0.3333, 0.0, 0.2373], ["C", 0.1667, 0.1667, 0.2373], ["C", 0.3333, 0.5, 0.2373], ["C", 0.5, 0.8333, 0.2373], ["C", 0.5, 0.3333, 0.2373], ["C", 0.6667, 0.6667, 0.2373], ["C", 0.8333, 0.0, 0.2373], ["C", 0.6667, 0.1667, 0.2373], ["C", 0.8333, 0.5, 0.2373], ["C", 0.0, 0.8333, 0.2373], ["C", 0.0, 0.3333, 0.2373], ["H", 0.1667, 0.6667, 0.261], ["H", 0.3333, 0.0, 0.261], ["H", 0.1667, 0.1667, 0.261], ["H", 0.3333, 0.5, 0.261], ["H", 0.5, 0.8333, 0.261], ["H", 0.5, 0.3333, 0.261], ["H", 0.6667, 0.6667, 0.261], ["H", 0.8333, 0.0, 0.261], ["H", 0.6667, 0.1667, 0.261], ["H", 0.8333, 0.5, 0.261], ["H", 0.0, 0.8333, 0.261], ["H", 0.0, 0.3333, 0.261], ["O", 0.9695, 0.3424, 0.8381], ["O", 0.1412, 0.4005, 0.7005], ["La", 0.2684, 0.1063, 0.8014], ["O", 0.6064, 0.5955, 0.8282], ["La", 0.3335, 0.0237, 0.9298], ["O", 0.5536, 0.8865, 0.8667], ["O", 0.8279, 0.6611, 0.9618], ["O", 0.6969, 0.3819, 0.8405], ["O", 0.1182, 0.1722, 0.777], ["O", 0.3877, 0.3816, 0.699], ["O", 0.3133, 0.8087, 0.906], ["O", 0.9186, 0.1096, 0.7014], ["O", 0.5293, 0.1598, 0.7861], ["O", 0.5859, 0.0061, 0.7366], ["La", 0.1611, 0.1964, 0.7268], ["O", 0.9847, 0.6886, 0.7021], ["O", 0.3404, 0.661, 0.6456], ["O", 0.1701, 0.2221, 0.8958], ["Hf", 0.8652, 0.5321, 0.6734], ["O", 0.8499, 0.6706, 0.6433], ["Hf", 0.3114, 0.494, 0.6719], ["O", 0.3535, 0.1764, 0.6434], ["O", 0.9863, 0.8802, 0.823], ["La", 0.5417, 0.8746, 0.6849], ["O", 0.005, 0.0166, 0.6422], ["O", 0.5058, 0.0057, 0.9605], ["Hf", 0.9577, 0.2764, 0.6748], ["O", 0.8878, 0.5146, 0.7791], ["O", 0.4905, 0.7638, 0.809], ["O", 0.6954, 0.7908, 0.7149], ["La", 0.4867, 0.7507, 0.9247], ["Hf", 0.5116, 0.156, 0.74], ["O", 0.4029, 0.3499, 0.8063], ["O", 0.6495, 0.6575, 0.91], ["La", 0.0285, 0.7033, 0.8107], ["O", 0.2986, 0.0589, 0.748], ["Hf", 0.6545, 0.5016, 0.9331], ["O", 0.9873, 0.4836, 0.6447], ["O", 0.0282, 0.0272, 0.965], ["O", 0.4838, 0.1613, 0.6937], ["Hf", 0.1368, 0.3566, 0.8698], ["La", 0.32, 0.7277, 0.8558], ["O", 0.4687, 0.4764, 0.6443], ["La", 0.0272, 0.4868, 0.7441], ["La", 0.8037, 0.9971, 0.7504], ["O", 0.8092, 0.4892, 0.907], ["Hf", 0.127, 0.8626, 0.7273], ["O", 0.2874, 0.8679, 0.8167], ["O", 0.7147, 0.2104, 0.8821], ["O", 0.2591, 0.558, 0.775], ["O", 0.0025, 0.3889, 0.8978], ["La", 0.6505, 0.4353, 0.7897], ["O", 0.8205, 0.1616, 0.6432], ["Hf", 0.866, 0.4186, 0.8669], ["O", 0.4765, 0.3412, 0.9134], ["O", 0.3069, 0.5156, 0.8983], ["O", 0.6739, 0.8373, 0.6463], ["La", 0.8913, 0.8689, 0.6788], ["O", 0.877, 0.9457, 0.881], ["O", 0.1799, 0.8324, 0.9633], ["O", 0.1173, 0.202, 0.8377], ["O", 0.8083, 0.0396, 0.805], ["O", 0.1442, 0.7481, 0.7604], ["O", 0.6644, 0.3452, 0.9631], ["O", 0.1603, 0.8372, 0.6428], ["O", 0.5524, 0.5893, 0.7648], ["Hf", 0.9933, 0.2207, 0.8046], ["O", 0.4772, 0.9875, 0.6448], ["O", 0.8596, 0.1582, 0.9645], ["O", 0.1479, 0.3363, 0.6445], ["O", 0.0401, 0.6255, 0.86], ["O", 0.8661, 0.371, 0.6978], ["La", 0.7262, 0.8412, 0.8408], ["O", 0.2937, 0.4978, 0.8402], ["La", 0.0745, 0.653, 0.924], ["La", 0.1033, 0.0026, 0.8668], ["O", 0.0878, 0.8818, 0.9109], ["O", 0.426, 0.6383, 0.704], ["O", 0.9399, 0.2592, 0.7628], ["O", 0.3831, 0.1413, 0.8536], ["O", 0.986, 0.9268, 0.7381], ["La", 0.7889, 0.2605, 0.9315], ["O", 0.5026, 0.5017, 0.9639], ["O", 0.3174, 0.633, 0.9624], ["O", 0.9874, 0.4782, 0.9631], ["O", 0.3282, 0.1817, 0.9648], ["La", 0.4812, 0.3969, 0.8618], ["O", 0.1612, 0.0162, 0.6932], ["O", 0.6699, 0.8358, 0.9627], ["O", 0.3059, 0.8661, 0.703], ["Hf", 0.3037, 0.9869, 0.6693], ["La", 0.3845, 0.8229, 0.7724], ["La", 0.5751, 0.1047, 0.8416], ["O", 0.5758, 0.3644, 0.7403], ["Hf", 0.4112, 0.5482, 0.801], ["O", 0.679, 0.5217, 0.6908], ["La", 0.8749, 0.8809, 0.9296], ["Hf", 0.5647, 0.5744, 0.7218], ["O", 0.678, 0.3603, 0.644], ["La", 0.2723, 0.3504, 0.9375], ["Hf", 0.5139, 0.3356, 0.6714]]}, "definitions": "The barrier for holes is the channel's valence edge less the insulator's, and that for electrons is the insulator's conduction edge less the channel's. By our own rule, the glass's valence edge passes over one filled level for every 20 anions, which in oxides usually puts it 0.2 to 0.7 eV under the highest, and with nitrogen can put it further. Its conduction edge passes over up to as many empty levels that are spread over fewer than ten atoms.", "run_times": ["r²SCAN and HSE06 on the channel's crystal (8 atoms): 8 s on 16 vCPUs (Intel Xeon).", "melt, quench and vibrations of the glass with PET-MAD, 6 runs (100 atoms): 1,805 to 3,463 s each on 4 vCPUs (AMD EPYC).", "r²SCAN relaxation of the glass in the DFT code, 6 runs (100 atoms): 272 to 474 s each on 16 vCPUs (AMD EPYC, Intel Xeon).", "levels of the glass in the DFT code, once with HSE06 and twice with dielectric-dependent PBE0, 6 runs (100 atoms): 453 to 999 s each on 16 vCPUs (AMD EPYC, Intel Xeon).", "melt and quench of the insulator on the channel with PET-MAD, 10 runs (269 atoms): 678 to 1,747 s each on 16 vCPUs (AMD EPYC, Intel Xeon).", "r²SCAN relaxation of the stack in the DFT code, 10 runs (365 atoms): 218 to 701 s each on 16 vCPUs (AMD EPYC, Intel Xeon)."]}